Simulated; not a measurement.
{"formula": "PrBO3", "space_group": "Pnma", "property": "phonon spectrum", "method": {"name": "harmonic phonons by finite displacements in r²SCAN", "program": "Our DFT code for the forces and phonopy 4.13 for the interpolation, with our own scripts for the force constants and sums", "known_error": "In our tests of r²SCAN on insulators without moments, the highest optical frequency at Γ, without any longitudinal shift, was typically 1.3% from the measured one (91 crystals) and the entropy at 298 K 1.2% (62), with nine in ten within about 6 and 4%, but one soft polar mode was 30% too low."}, "notes": ["The force constants are from frozen waves at 8 distinct wavevectors, on a superlattice that is at least 10 Å across.", "The LO–TO splitting is from Born charges and ε∞ found by perturbation theory in our DFT code with r²SCAN.", "The optical frequencies at Γ are without the shift of the longitudinal modes.", "The sums over the modes are given whether or not the crystal survives to each temperature, and leave out anharmonicity and thermal expansion.", "The sums also lack the part of the 4f electrons that are held in the core.", "An instability between the calculated wavevectors could be missed, as could a weak one to a uniform strain.", "The Debye temperature is that of a Debye spectrum with the same mean frequency, and can lie far from the usual one, which rests on the sound waves.", "The dispersion's lines are in the reciprocal axes of the conventional cell, and run from Γ up to the wave that doubles the primitive cell. A point with * is interpolated, which is least sure for the lowest branches, and can make a real mode imaginary. At ζ = 0 the longitudinal modes have their shift for that direction.", "Wavevectors q are in the reciprocal axes of the conventional cell.", "Our tests of these vibrations against measurement had no crystal with a partly filled 4f shell in the core.", "The remaining notes are on the crystal's structure and ground state.", "Pr is calculated as trivalent, with its 4f electrons held in the core, so their moment and levels are left out. Its PAW file is pslibrary's, regenerated with an added f projector that was set by agreement with VASP.", "Pr's filled 4f level can really lie above the anions' bands, and narrow the gap greatly.", "The gap in r²SCAN is usually too narrow, unless a real 4f level lies inside it."], "caution": "The crystal's structure or ground state is in some doubt; see the notes after the results.", "values": {"has_imaginary_modes": false, "highest_frequency_cm-1": 1403, "optical_frequencies_at_gamma_cm-1": [106, 108, 110, 115, 121, 123, 125, 144, 156, 173, 177, 186, 189, 194, 194, 194, 210, 220, 225, 230, 238, 238, 250, 261, 269, 278, 292, 295, 325, 337, 340, 351, 358, 578, 589, 591, 597, 607, 610, 633, 635, 702, 703, 779, 782, 945, 953, 955, 957, 1252, 1267, 1283, 1289, 1295, 1299, 1305, 1394], "highest_longitudinal_frequency_at_gamma_cm-1": 1403, "frequencies_at_zone_boundary_cm-1": {"q = (0, 0, 1/2)": [67, 67, 69, 69, 112, 112, 120, 120, 133, 133, 142, 142, 170, 170, 191, 191, 208, 208, 216, 216, 221, 221, 230, 230, 235, 235, 256, 256, 310, 310, 320, 320, 351, 351, 369, 369, 584, 584, 599, 599, 616, 616, 627, 627, 703, 703, 780, 780, 950, 950, 955, 955, 1258, 1258, 1287, 1287, 1300, 1300, 1399, 1399], "q = (1/2, 0, 0)": [76, 76, 84, 84, 101, 101, 104, 104, 135, 135, 138, 138, 173, 173, 193, 193, 195, 195, 214, 214, 248, 248, 251, 251, 260, 260, 264, 264, 282, 282, 306, 306, 344, 344, 356, 356, 584, 584, 598, 598, 606, 606, 633, 633, 748, 748, 766, 766, 952, 952, 954, 954, 1266, 1266, 1279, 1279, 1301, 1301, 1338, 1338], "q = (1/2, 0, 1/2)": [76, 76, 90, 90, 91, 91, 98, 98, 153, 153, 155, 155, 164, 164, 209, 209, 209, 209, 219, 219, 221, 221, 231, 231, 269, 269, 270, 270, 283, 283, 301, 301, 346, 346, 351, 351, 590, 590, 592, 592, 621, 621, 622, 622, 755, 755, 755, 755, 952, 952, 953, 953, 1266, 1266, 1279, 1279, 1323, 1323, 1328, 1328], "q = (0, 1/2, 0)": [88, 88, 101, 101, 121, 121, 134, 134, 142, 142, 156, 156, 190, 190, 192, 192, 209, 209, 215, 215, 224, 224, 271, 271, 277, 277, 288, 288, 305, 305, 312, 312, 345, 345, 360, 360, 598, 598, 604, 604, 614, 614, 615, 615, 703, 703, 779, 779, 935, 935, 945, 945, 1274, 1274, 1284, 1284, 1326, 1326, 1367, 1367], "q = (1/2, 1/2, 1/2)": [91, 91, 91, 91, 109, 109, 109, 109, 166, 166, 166, 166, 198, 198, 198, 198, 212, 212, 212, 212, 256, 256, 256, 256, 282, 282, 282, 282, 307, 307, 307, 307, 343, 343, 343, 343, 596, 596, 596, 596, 619, 619, 619, 619, 749, 749, 749, 749, 940, 940, 940, 940, 1291, 1291, 1291, 1291, 1324, 1324, 1324, 1324], "q = (0, 1/2, 1/2)": [92, 92, 95, 95, 106, 106, 127, 127, 136, 136, 173, 173, 181, 181, 186, 186, 201, 201, 224, 224, 224, 224, 256, 256, 283, 283, 293, 293, 306, 306, 319, 319, 350, 350, 357, 357, 586, 586, 605, 605, 613, 613, 627, 627, 703, 703, 779, 779, 935, 935, 945, 945, 1277, 1277, 1291, 1291, 1294, 1294, 1387, 1387], "q = (1/2, 1/2, 0)": [94, 94, 94, 94, 130, 130, 130, 130, 148, 148, 148, 148, 209, 209, 209, 209, 216, 216, 216, 216, 254, 254, 254, 254, 280, 280, 280, 280, 303, 303, 303, 303, 343, 343, 343, 343, 600, 600, 600, 600, 616, 616, 616, 616, 749, 749, 749, 749, 940, 940, 940, 940, 1302, 1302, 1302, 1302, 1313, 1313, 1313, 1313]}, "dispersion_cm-1": {"(ζ, 0, 0)": {"ζ = 0": [0, 0, 0, 106, 108, 110, 115, 121, 123, 125, 144, 156, 173, 186, 189, 192, 194, 194, 195, 210, 225, 230, 238, 238, 250, 261, 269, 278, 292, 295, 325, 337, 340, 343, 355, 358, 578, 589, 591, 597, 607, 610, 633, 636, 703, 752, 779, 782, 945, 955, 956, 957, 1252, 1267, 1283, 1289, 1295, 1299, 1305, 1394], "ζ = 1/4*": [39, 49, 72, 98, 99, 102, 105, 114, 128, 129, 147, 148, 179, 182, 189, 189, 194, 196, 204, 214, 232, 238, 244, 244, 251, 255, 273, 277, 282, 293, 313, 324, 340, 346, 355, 358, 579, 589, 592, 600, 604, 610, 632, 635, 718, 756, 771, 777, 947, 955, 955, 956, 1256, 1271, 1277, 1286, 1300, 1304, 1307, 1376], "ζ = 1/2": [76, 76, 84, 84, 101, 101, 104, 104, 135, 135, 138, 138, 173, 173, 193, 193, 195, 195, 214, 214, 248, 248, 251, 251, 260, 260, 264, 264, 282, 282, 306, 306, 344, 344, 356, 356, 584, 584, 598, 598, 606, 606, 633, 633, 748, 748, 766, 766, 952, 952, 954, 954, 1266, 1266, 1279, 1279, 1301, 1301, 1338, 1338]}, "(0, ζ, 0)": {"ζ = 0": [0, 0, 0, 106, 108, 110, 115, 123, 125, 130, 144, 156, 173, 177, 186, 189, 194, 195, 202, 210, 220, 225, 238, 238, 250, 261, 269, 278, 292, 295, 325, 337, 340, 351, 358, 374, 578, 589, 597, 597, 607, 610, 633, 635, 702, 703, 779, 782, 945, 953, 955, 957, 1252, 1267, 1289, 1295, 1299, 1305, 1389, 1394], "ζ = 1/4*": [47, 60, 98, 104, 112, 114, 128, 129, 132, 137, 165, 166, 168, 182, 187, 196, 197, 206, 207, 213, 241, 243, 244, 248, 262, 266, 271, 288, 291, 298, 317, 326, 334, 348, 354, 372, 592, 595, 598, 608, 608, 609, 621, 625, 702, 703, 779, 781, 938, 947, 948, 952, 1262, 1274, 1285, 1290, 1302, 1330, 1368, 1385], "ζ = 1/2": [88, 88, 101, 101, 121, 121, 134, 134, 142, 142, 156, 156, 190, 190, 192, 192, 209, 209, 215, 215, 224, 224, 271, 271, 277, 277, 288, 288, 305, 305, 312, 312, 345, 345, 360, 360, 598, 598, 604, 604, 614, 614, 615, 615, 703, 703, 779, 779, 935, 935, 945, 945, 1274, 1274, 1284, 1284, 1326, 1326, 1367, 1367]}, "(0, 0, ζ)": {"ζ = 0": [0, 0, 0, 106, 108, 110, 117, 121, 123, 125, 144, 156, 173, 177, 189, 194, 194, 195, 210, 220, 224, 225, 230, 238, 238, 250, 261, 278, 292, 295, 325, 337, 340, 351, 355, 385, 578, 589, 591, 597, 607, 620, 633, 635, 702, 703, 779, 782, 945, 953, 955, 957, 1252, 1267, 1283, 1289, 1295, 1305, 1394, 1403], "ζ = 1/4*": [36, 36, 60, 92, 95, 116, 122, 124, 124, 135, 148, 152, 164, 174, 188, 196, 201, 202, 211, 215, 218, 220, 231, 238, 239, 246, 262, 262, 299, 304, 320, 332, 345, 354, 356, 381, 579, 587, 594, 603, 605, 622, 629, 632, 703, 703, 779, 782, 946, 953, 954, 956, 1253, 1264, 1285, 1289, 1297, 1304, 1395, 1402], "ζ = 1/2": [67, 67, 69, 69, 112, 112, 120, 120, 133, 133, 142, 142, 170, 170, 191, 191, 208, 208, 216, 216, 221, 221, 230, 230, 235, 235, 256, 256, 310, 310, 320, 320, 351, 351, 369, 369, 584, 584, 599, 599, 616, 616, 627, 627, 703, 703, 780, 780, 950, 950, 955, 955, 1258, 1258, 1287, 1287, 1300, 1300, 1399, 1399]}}, "density_of_states": {"bin_width_cm-1": 100, "percent_of_modes": [6, 20, 23, 11, 0, 4, 9, 7, 0, 7, 0, 0, 7, 6]}, "mean_frequency_cm-1": 496, "mean_frequency_by_element_cm-1": {"Pr": 136, "B": 916, "O": 475}, "debye_temperature_of_the_mean_frequency_K": 951, "widest_gap_cm-1": 295, "branch_groups": [{"branches": 36, "range_cm-1": [0, 385], "kinetic_energy_percent": {"O": 60, "Pr": 33}}, {"branches": 8, "range_cm-1": [578, 636], "kinetic_energy_percent": {"O": 91}}, {"branches": 4, "range_cm-1": [702, 782], "kinetic_energy_percent": {"B": 77, "O": 23}}, {"branches": 4, "range_cm-1": [934, 957], "kinetic_energy_percent": {"O": 100}}, {"branches": 8, "range_cm-1": [1252, 1403], "kinetic_energy_percent": {"B": 73, "O": 27}}], "zero_point_energy_meV_per_atom": 92.2, "vibrational_free_energy_meV_per_atom": {"50 K": 92, "100 K": 91, "200 K": 82, "298 K": 67, "600 K": -11, "1000 K": -166}, "vibrational_entropy_J_per_K_mol_atoms": {"50 K": 1.1, "100 K": 4.6, "200 K": 11.9, "298 K": 17.8, "600 K": 31.1, "1000 K": 42.6}, "isochoric_heat_capacity_J_per_K_mol_atoms": {"50 K": 2.7, "100 K": 7.6, "200 K": 13.3, "298 K": 16.5, "600 K": 21.3, "1000 K": 23.4}, "isochoric_specific_heat_at_298_K_J_per_g_K": 0.413, "mean_on_site_force_constant_N_per_m": {"Pr": 193, "B": 646, "O": 311}, "rms_displacement_along_one_axis_at_298_K_Å": {"Pr": 0.069, "B": 0.073, "O": 0.087}, "rms_displacement_along_one_axis_at_0_K_Å": {"Pr": 0.032, "B": 0.052, "O": 0.058}, "rms_displacement_by_axis_at_298_K_Å": {"Pr": {"a": 0.07, "b": 0.067, "c": 0.068}, "B": {"a": 0.076, "b": 0.07, "c": 0.074}, "O": {"a": 0.096, "b": 0.082, "c": 0.083}}}, "structure": {"cell": {"a": 5.799, "b": 5.074, "c": 8.178}, "sites": [["Pr", "4c", 0.2428, 0.25, 0.0846], ["B", "4c", 0.0837, 0.25, 0.7384], ["O", "4c", 0.0992, 0.25, 0.5717], ["O", "8d", 0.0878, 0.0167, 0.8234]], "relaxed_in": "r²SCAN", "starting_structure": "a calculated one from the Materials Project"}, "ground_state": {"method": "r²SCAN", "program": "our DFT code", "energy_above_hull_meV_per_atom": 0, "magnetic_order_without_4f_moments": "none"}, "notes_on_the_results": {"notes": ["The zone's boundary is listed only where a wave doubles the cell. The softest mode there has 78% of its kinetic energy on Pr and 18% on O, and moves the atoms mostly along b. Pr moves furthest.", "The remaining notes are on the crystal's structure and ground state.", "Only estimates put some other structures of this formula higher, so one may still be lower. They rest on stored DFT results in VASP's r²SCAN, shifted by a fit to the scale of our DFT code's r²SCAN. Only the shift depends on structures that a learned potential relaxed."]}, "run_times": {"this_property": ["Our DFT code, r²SCAN single point (20 atoms, 64 k-points): 19 s on 4 vCPUs (AMD EPYC).", "Our DFT code, r²SCAN single point, 78 runs: from 9 s (20 atoms, 64 k-points) to 37 s (40 atoms, 32 k-points) on 16 vCPUs, summing to 24 min.", "Our DFT code, r²SCAN DFPT permittivity and Born charges with their ground state (20 atoms, 36 k-points, 144-point k-mesh for the field's response in a reduced basis): 95 s on 16 vCPUs (AMD EPYC).", "phonopy, phonon spectrum and thermal properties from given force constants (20 atoms): 4 s on 4 vCPUs (AMD EPYC).", "phonopy, phonon density of states from given force constants (20 atoms): 2 s on 4 vCPUs (AMD EPYC).", "phonopy, phonon dispersion from given force constants (20 atoms): 2 s on 4 vCPUs (AMD EPYC).", "Together these used 6.8 vCPU-hours."]}}